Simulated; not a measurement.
{"formula": "LaRu4P12", "space_group": "Im-3", "property": "the elastic constants, and the bulk, shear and Young's moduli", "method": {"name": "small strains, starting from the crystal as relaxed in AM05", "program": "VASP 6.6.1", "run_in": "AM05", "as_run": ["VASP strained the relaxed crystal, in AM05."], "in_general": "The cell is strained slightly along each independent direction, its atoms are relaxed, and the elastic constants are read from the stresses, in the ground state's own method and magnetic order. The moduli are Hill's means for a dense polycrystal at 0 K. They say how a perfect crystal gives at first, and nothing of when it yields or breaks. Our DFT code, VASP or ABINIT gives the forces and stresses, and our own scripts fit the constants to them. Outside our DFT code they also relax the atoms, and they correct VASP's stress for its cutoff."}, "notes": ["VASP strained the relaxed crystal, in AM05."], "structure": {"cell": {"a": 8.011}, "sites": [["La", "2a", 0, 0, 0], ["Ru", "8c", 0.25, 0.25, 0.25], ["P", "24g", 0, 0.1451, 0.3578]], "relaxed_in": "AM05", "starting_structure": "a calculated one from the Materials Project"}, "values": {"bulk_modulus_in_GPa": 181, "shear_modulus_in_GPa": 106, "Young's_modulus_in_GPa": 266}, "notes_on_the_results": {"notes": ["Elastic constants in GPa (atoms relaxed under strains of about 2%): C₁₁ = 319, C₁₂ = 112, C₄₄ = 108.", "A polycrystal, by Hill's mean: bulk modulus 181 GPa, shear modulus 106 GPa, Young's modulus 266 GPa, Poisson's ratio 0.26."]}, "run_times": {"this_calculation": ["The learned potential PET-OMat, finite-difference Hessian to precondition DFT's relaxation, 2 runs (17 atoms): 14 s each on 4 vCPUs (AMD EPYC).", "VASP, AM05 relaxation in a fixed cell for the elastic constants, 2 runs (17 atoms, 9×9×9 k-mesh, 3 steps): 14 to 17 min each on 32 vCPUs.", "Together these used 17 vCPU-hours."]}}